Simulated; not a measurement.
{"formula": "C4H4MnN8O2", "space_group": "P2_1/c", "property": "infrared spectrum", "method": {"name": "r²SCAN+rVV10, from the harmonic vibrations at Γ and the Born charges, with those charges from Berry phases, and with the electronic permittivity in HSE06", "program": "dft", "known_error": "In our tests of r²SCAN on 200 measured infrared and Raman lines of 41 crystals, half of the frequencies were within 1.6% and nine in ten within 7%, soft ones worst, but no intensity was compared with a measurement; none of those tests was on a magnet."}, "notes": ["In our tests HSE06's electronic permittivity was 5% below the measured one in MnO, and 7 to 25% below PBEsol+U's in four oxides.", "By symmetry, the optical modes are 27Ag + 27Bg, seen in Raman spectra alone; and 29Au + 28Bu, seen in infrared spectra alone.", "Only a few kinds of bond are examined in naming a mode's motion, so it may also stretch others.", "The lines are at their harmonic, transverse frequencies. Stability away from Γ wasn't calculated. Intensities are areas, averaged over directions and for a mole of the formula as it's written. A relative one has the largest as 100, and is null where symmetry forbids the line. Brackets give the direction of the field that is absorbed. Only the main shares of the kinetic energy are given.", "Harmonic stretches of bonds to H lie several per cent above the real ones.", "The remaining notes are on the crystal's structure and ground state.", "r²SCAN makes azides too stable beside N₂. So an azide can seem stable though the real one would release energy by giving off N₂.", "Without a U, the gap in r²SCAN+rVV10 of a compound with moments on an open d shell can be several times too narrow.", "r²SCAN+rVV10 can choose the wrong magnetic order, or give one to a crystal that really has none."], "structure": {"cell": {"a": 6.268, "b": 9.947, "c": 6.425, "beta": 99.32}, "sites": [["Mn", "2a", 0, 0, 0], ["C", "4e", 0.372, 0.1101, 0.495], ["C", "4e", 0.4761, 0.0618, 0.6832], ["O", "4e", 0.2935, 0.0936, 0.1333], ["N", "4e", 0.0165, 0.6409, 0.7519], ["N", "4e", 0.097, 0.7463, 0.7926], ["N", "4e", 0.1748, 0.6482, 0.3376], ["N", "4e", 0.3961, 0.0484, 0.3125], ["H", "4e", 0.2685, 0.1973, 0.4837], ["H", "4e", 0.4606, 0.1047, 0.8346]], "relaxed_in": "r²SCAN+rVV10", "starting_structure": "a measured one from the Crystallography Open Database"}, "values": {"infrared_active_lines": 57, "strongest_line_cm-1": 2142, "its_intensity_km_per_mol": 3893, "total_intensity_km_per_mol": 10018, "highest_polar_longitudinal_frequency_cm-1": 3245, "lines": [{"frequency_cm-1": 42, "symmetry": "Au (∥ b)", "relative_intensity": 0, "raman_active": false, "kinetic_energy": "N 41%, Mn 21%, C 21%"}, {"frequency_cm-1": 60, "symmetry": "Au (∥ b)", "relative_intensity": 0, "raman_active": false, "kinetic_energy": "Mn 33%, N 32%, C 20%"}, {"frequency_cm-1": 67, "symmetry": "Ag", "relative_intensity": null, "raman_active": true, "kinetic_energy": "N 99%", "motion": "shifts N₃ groups"}, {"frequency_cm-1": 76, "symmetry": "Bg", "relative_intensity": null, "raman_active": true, "kinetic_energy": "N 70%, O 21%"}, {"frequency_cm-1": 92, "symmetry": "Ag", "relative_intensity": null, "raman_active": true, "kinetic_energy": "C 50%, N 28%", "motion": "turns C₄H₄O₂N₂ groups"}, {"frequency_cm-1": 101, "symmetry": "Bg", "relative_intensity": null, "raman_active": true, "kinetic_energy": "C 78%, H 19%", "motion": "turns C₄H₄O₂N₂ groups"}, {"frequency_cm-1": 101, "symmetry": "Bu (⊥ b)", "relative_intensity": 0, "raman_active": false, "kinetic_energy": "N 66%, C 18%"}, {"frequency_cm-1": 103, "symmetry": "Au (∥ b)", "relative_intensity": 0, "raman_active": false, "kinetic_energy": "N 45%, C 25%"}, {"frequency_cm-1": 111, "symmetry": "Au (∥ b)", "relative_intensity": 0, "raman_active": false, "kinetic_energy": "N 75%"}, {"frequency_cm-1": 112, "symmetry": "Ag", "relative_intensity": null, "raman_active": true, "kinetic_energy": "C 38%, O 28%, N 25%", "motion": "turns C₄H₄O₂N₂ groups"}, {"frequency_cm-1": 121, "symmetry": "Bu (⊥ b)", "relative_intensity": 0, "raman_active": false, "kinetic_energy": "C 42%, N 28%", "motion": "shifts C₄H₄O₂N₂ groups"}, {"frequency_cm-1": 125, "symmetry": "Au (∥ b)", "relative_intensity": 0, "raman_active": false, "kinetic_energy": "N 61%, Mn 19%"}, {"frequency_cm-1": 128, "symmetry": "Bu (⊥ b)", "relative_intensity": 0, "raman_active": false, "kinetic_energy": "N 50%, Mn 30%"}, {"frequency_cm-1": 130, "symmetry": "Bg", "relative_intensity": null, "raman_active": true, "kinetic_energy": "N 86%", "motion": "turns N₃ groups"}, {"frequency_cm-1": 132, "symmetry": "Bg", "relative_intensity": null, "raman_active": true, "kinetic_energy": "N 53%, O 30%"}, {"frequency_cm-1": 138, "symmetry": "Bu (⊥ b)", "relative_intensity": 0, "raman_active": false, "kinetic_energy": "N 76%", "motion": "turns N₃ groups"}, {"frequency_cm-1": 149, "symmetry": "Ag", "relative_intensity": null, "raman_active": true, "kinetic_energy": "N 84%"}, {"frequency_cm-1": 164, "symmetry": "Au (∥ b)", "relative_intensity": 0, "raman_active": false, "kinetic_energy": "N 59%, C 24%"}, {"frequency_cm-1": 164, "symmetry": "Bu (⊥ b)", "relative_intensity": 3, "raman_active": false, "kinetic_energy": "N 70%, Mn 16%"}, {"frequency_cm-1": 169, "symmetry": "Ag", "relative_intensity": null, "raman_active": true, "kinetic_energy": "N 70%, O 19%"}, {"frequency_cm-1": 173, "symmetry": "Au (∥ b)", "relative_intensity": 3, "raman_active": false, "kinetic_energy": "N 63%, Mn 30%", "motion": "shifts N₃ groups"}, {"frequency_cm-1": 176, "symmetry": "Bg", "relative_intensity": null, "raman_active": true, "kinetic_energy": "N 97%", "motion": "shifts N₃ groups"}, {"frequency_cm-1": 191, "symmetry": "Ag", "relative_intensity": null, "raman_active": true, "kinetic_energy": "N 92%", "motion": "shifts N₃ groups"}, {"frequency_cm-1": 193, "symmetry": "Bu (⊥ b)", "relative_intensity": 0, "raman_active": false, "kinetic_energy": "Mn 57%, C 21%"}, {"frequency_cm-1": 199, "symmetry": "Bg", "relative_intensity": null, "raman_active": true, "kinetic_energy": "N 49%, O 37%", "motion": "turns C₄H₄O₂N₂ groups"}, {"frequency_cm-1": 215, "symmetry": "Au (∥ b)", "relative_intensity": 0, "raman_active": false, "kinetic_energy": "Mn 57%, C 17%"}, {"frequency_cm-1": 219, "symmetry": "Ag", "relative_intensity": null, "raman_active": true, "kinetic_energy": "N 50%, O 35%", "motion": "turns C₄H₄O₂N₂ groups"}, {"frequency_cm-1": 220, "symmetry": "Bu (⊥ b)", "relative_intensity": 0, "raman_active": false, "kinetic_energy": "Mn 61%, N 27%"}, {"frequency_cm-1": 228, "symmetry": "Bg", "relative_intensity": null, "raman_active": true, "kinetic_energy": "N 88%", "motion": "turns N₃ groups"}, {"frequency_cm-1": 270, "symmetry": "Au (∥ b)", "relative_intensity": 2, "raman_active": false, "kinetic_energy": "N 66%, Mn 31%", "motion": "stretches Mn–N"}, {"frequency_cm-1": 271, "symmetry": "Bu (⊥ b)", "relative_intensity": 4, "raman_active": false, "kinetic_energy": "N 76%, Mn 23%", "motion": "shifts N₃ groups"}, {"frequency_cm-1": 284, "symmetry": "Bg", "relative_intensity": null, "raman_active": true, "kinetic_energy": "N 95%", "motion": "shifts N₃ groups"}, {"frequency_cm-1": 307, "symmetry": "Au (∥ b)", "relative_intensity": 6, "raman_active": false, "kinetic_energy": "N 65%, Mn 34%", "motion": "stretches Mn–N"}, {"frequency_cm-1": 309, "symmetry": "Ag", "relative_intensity": null, "raman_active": true, "kinetic_energy": "N 95%", "motion": "turns N₃ groups"}, {"frequency_cm-1": 320, "symmetry": "Bu (⊥ b)", "relative_intensity": 2, "raman_active": false, "kinetic_energy": "N 69%, Mn 19%", "motion": "turns N₃ groups"}, {"frequency_cm-1": 331, "symmetry": "Au (∥ b)", "relative_intensity": 1, "raman_active": false, "kinetic_energy": "O 61%, Mn 18%", "motion": "bends C₄H₄O₂N₂ groups"}, {"frequency_cm-1": 335, "symmetry": "Bu (⊥ b)", "relative_intensity": 3, "raman_active": false, "kinetic_energy": "O 49%, Mn 22%, N 21%", "motion": "stretches Mn–O"}, {"frequency_cm-1": 407, "symmetry": "Ag", "relative_intensity": null, "raman_active": true, "kinetic_energy": "O 47%, C 32%, N 16%", "motion": "bends C₄H₄O₂N₂ groups"}, {"frequency_cm-1": 413, "symmetry": "Bg", "relative_intensity": null, "raman_active": true, "kinetic_energy": "O 46%, C 32%, N 17%", "motion": "bends C₄H₄O₂N₂ groups"}, {"frequency_cm-1": 424, "symmetry": "Au (∥ b)", "relative_intensity": 1, "raman_active": false, "kinetic_energy": "O 63%, C 26%", "motion": "bends C₄H₄O₂N₂ groups"}, {"frequency_cm-1": 424, "symmetry": "Bu (⊥ b)", "relative_intensity": 0, "raman_active": false, "kinetic_energy": "O 70%, C 21%", "motion": "bends C₄H₄O₂N₂ groups"}, {"frequency_cm-1": 439, "symmetry": "Bu (⊥ b)", "relative_intensity": 0, "raman_active": false, "kinetic_energy": "C 72%, H 25%", "motion": "bends C₄H₄O₂N₂ groups"}, {"frequency_cm-1": 440, "symmetry": "Au (∥ b)", "relative_intensity": 0, "raman_active": false, "kinetic_energy": "C 67%, H 23%", "motion": "bends C₄H₄O₂N₂ groups"}, {"frequency_cm-1": 508, "symmetry": "Ag", "relative_intensity": null, "raman_active": true, "kinetic_energy": "O 55%, N 32%", "motion": "bends C₄H₄O₂N₂ groups"}, {"frequency_cm-1": 509, "symmetry": "Bg", "relative_intensity": null, "raman_active": true, "kinetic_energy": "O 54%, N 31%", "motion": "bends C₄H₄O₂N₂ groups"}, {"frequency_cm-1": 517, "symmetry": "Ag", "relative_intensity": null, "raman_active": true, "kinetic_energy": "O 36%, C 32%, N 20%", "motion": "bends C₄H₄O₂N₂ groups"}, {"frequency_cm-1": 522, "symmetry": "Au (∥ b)", "relative_intensity": 0, "raman_active": false, "kinetic_energy": "N 54%, H 28%", "motion": "bends C₄H₄O₂N₂ groups"}, {"frequency_cm-1": 525, "symmetry": "Bu (⊥ b)", "relative_intensity": 0, "raman_active": false, "kinetic_energy": "N 54%, H 28%", "motion": "bends C₄H₄O₂N₂ groups"}, {"frequency_cm-1": 528, "symmetry": "Bg", "relative_intensity": null, "raman_active": true, "kinetic_energy": "O 38%, C 31%, N 20%", "motion": "bends C₄H₄O₂N₂ groups"}, {"frequency_cm-1": 614, "symmetry": "Bu (⊥ b)", "relative_intensity": 0, "raman_active": false, "kinetic_energy": "N 100%", "motion": "bends N₃ groups"}, {"frequency_cm-1": 614, "symmetry": "Ag", "relative_intensity": null, "raman_active": true, "kinetic_energy": "N 100%", "motion": "bends N₃ groups"}, {"frequency_cm-1": 620, "symmetry": "Bg", "relative_intensity": null, "raman_active": true, "kinetic_energy": "N 100%", "motion": "bends N₃ groups"}, {"frequency_cm-1": 621, "symmetry": "Au (∥ b)", "relative_intensity": 0, "raman_active": false, "kinetic_energy": "N 100%", "motion": "bends N₃ groups"}, {"frequency_cm-1": 630, "symmetry": "Ag", "relative_intensity": null, "raman_active": true, "kinetic_energy": "N 100%", "motion": "bends N₃ groups"}, {"frequency_cm-1": 631, "symmetry": "Bu (⊥ b)", "relative_intensity": 0, "raman_active": false, "kinetic_energy": "N 100%", "motion": "bends N₃ groups"}, {"frequency_cm-1": 637, "symmetry": "Bg", "relative_intensity": null, "raman_active": true, "kinetic_energy": "N 100%", "motion": "bends N₃ groups"}, {"frequency_cm-1": 637, "symmetry": "Au (∥ b)", "relative_intensity": 0, "raman_active": false, "kinetic_energy": "N 100%", "motion": "bends N₃ groups"}, {"frequency_cm-1": 696, "symmetry": "Ag", "relative_intensity": null, "raman_active": true, "kinetic_energy": "C 82%", "motion": "bends C₄H₄O₂N₂ groups"}, {"frequency_cm-1": 698, "symmetry": "Bg", "relative_intensity": null, "raman_active": true, "kinetic_energy": "C 82%", "motion": "bends C₄H₄O₂N₂ groups"}, {"frequency_cm-1": 702, "symmetry": "Bg", "relative_intensity": null, "raman_active": true, "kinetic_energy": "N 55%, C 30%", "motion": "bends C₄H₄O₂N₂ groups"}, {"frequency_cm-1": 705, "symmetry": "Ag", "relative_intensity": null, "raman_active": true, "kinetic_energy": "N 55%, C 31%", "motion": "bends C₄H₄O₂N₂ groups"}, {"frequency_cm-1": 819, "symmetry": "Au (∥ b)", "relative_intensity": 1, "raman_active": false, "kinetic_energy": "O 50%, C 35%", "motion": "bends C₄H₄O₂N₂ groups"}, {"frequency_cm-1": 820, "symmetry": "Bu (⊥ b)", "relative_intensity": 17, "raman_active": false, "kinetic_energy": "O 51%, C 35%", "motion": "bends C₄H₄O₂N₂ groups"}, {"frequency_cm-1": 824, "symmetry": "Ag", "relative_intensity": null, "raman_active": true, "kinetic_energy": "H 80%, C 20%", "motion": "bends C₄H₄O₂N₂ groups"}, {"frequency_cm-1": 825, "symmetry": "Bg", "relative_intensity": null, "raman_active": true, "kinetic_energy": "H 80%, C 20%", "motion": "bends C₄H₄O₂N₂ groups"}, {"frequency_cm-1": 847, "symmetry": "Bu (⊥ b)", "relative_intensity": 1, "raman_active": false, "kinetic_energy": "H 63%, C 19%, N 16%", "motion": "bends C₄H₄O₂N₂ groups"}, {"frequency_cm-1": 852, "symmetry": "Au (∥ b)", "relative_intensity": 2, "raman_active": false, "kinetic_energy": "H 62%, C 19%, N 16%", "motion": "bends C₄H₄O₂N₂ groups"}, {"frequency_cm-1": 890, "symmetry": "Bg", "relative_intensity": null, "raman_active": true, "kinetic_energy": "C 74%, O 17%"}, {"frequency_cm-1": 893, "symmetry": "Ag", "relative_intensity": null, "raman_active": true, "kinetic_energy": "C 74%, O 18%"}, {"frequency_cm-1": 943, "symmetry": "Ag", "relative_intensity": null, "raman_active": true, "kinetic_energy": "H 77%, C 22%", "motion": "bends C₄H₄O₂N₂ groups"}, {"frequency_cm-1": 943, "symmetry": "Bg", "relative_intensity": null, "raman_active": true, "kinetic_energy": "H 77%, C 22%", "motion": "bends C₄H₄O₂N₂ groups"}, {"frequency_cm-1": 952, "symmetry": "Au (∥ b)", "relative_intensity": 0, "raman_active": false, "kinetic_energy": "H 74%, C 26%", "motion": "bends C₄H₄O₂N₂ groups"}, {"frequency_cm-1": 952, "symmetry": "Bu (⊥ b)", "relative_intensity": 0, "raman_active": false, "kinetic_energy": "H 74%, C 26%", "motion": "bends C₄H₄O₂N₂ groups"}, {"frequency_cm-1": 1069, "symmetry": "Au (∥ b)", "relative_intensity": 1, "raman_active": false, "kinetic_energy": "C 58%, H 38%", "motion": "bends C₄H₄O₂N₂ groups"}, {"frequency_cm-1": 1072, "symmetry": "Bu (⊥ b)", "relative_intensity": 3, "raman_active": false, "kinetic_energy": "C 61%, H 37%", "motion": "bends C₄H₄O₂N₂ groups"}, {"frequency_cm-1": 1104, "symmetry": "Bu (⊥ b)", "relative_intensity": 0, "raman_active": false, "kinetic_energy": "H 68%, C 19%", "motion": "bends C₄H₄O₂N₂ groups"}, {"frequency_cm-1": 1115, "symmetry": "Au (∥ b)", "relative_intensity": 0, "raman_active": false, "kinetic_energy": "H 66%, C 20%", "motion": "bends C₄H₄O₂N₂ groups"}, {"frequency_cm-1": 1189, "symmetry": "Ag", "relative_intensity": null, "raman_active": true, "kinetic_energy": "H 87%", "motion": "bends C₄H₄O₂N₂ groups"}, {"frequency_cm-1": 1201, "symmetry": "Bg", "relative_intensity": null, "raman_active": true, "kinetic_energy": "H 84%", "motion": "bends C₄H₄O₂N₂ groups"}, {"frequency_cm-1": 1265, "symmetry": "Au (∥ b)", "relative_intensity": 2, "raman_active": false, "kinetic_energy": "N 47%, O 19%, C 17%", "motion": "stretches N–O"}, {"frequency_cm-1": 1268, "symmetry": "Bu (⊥ b)", "relative_intensity": 29, "raman_active": false, "kinetic_energy": "N 51%, O 20%, H 16%", "motion": "stretches N–O"}, {"frequency_cm-1": 1286, "symmetry": "Bu (⊥ b)", "relative_intensity": 0, "raman_active": false, "kinetic_energy": "N 46%, C 41%", "motion": "stretches C–N antisymmetrically"}, {"frequency_cm-1": 1287, "symmetry": "Au (∥ b)", "relative_intensity": 0, "raman_active": false, "kinetic_energy": "N 45%, C 41%", "motion": "stretches C–N antisymmetrically"}, {"frequency_cm-1": 1294, "symmetry": "Ag", "relative_intensity": null, "raman_active": true, "kinetic_energy": "N 58%, O 27%", "motion": "stretches N–O"}, {"frequency_cm-1": 1305, "symmetry": "Bg", "relative_intensity": null, "raman_active": true, "kinetic_energy": "N 56%, O 26%", "motion": "stretches N–O"}, {"frequency_cm-1": 1330, "symmetry": "Bg", "relative_intensity": null, "raman_active": true, "kinetic_energy": "H 79%", "motion": "bends C₄H₄O₂N₂ groups"}, {"frequency_cm-1": 1337, "symmetry": "Ag", "relative_intensity": null, "raman_active": true, "kinetic_energy": "H 77%", "motion": "bends C₄H₄O₂N₂ groups"}, {"frequency_cm-1": 1369, "symmetry": "Bg", "relative_intensity": null, "raman_active": true, "kinetic_energy": "N 100%", "motion": "stretches N–N symmetrically"}, {"frequency_cm-1": 1370, "symmetry": "Bu (⊥ b)", "relative_intensity": 0, "raman_active": false, "kinetic_energy": "N 100%", "motion": "stretches N–N symmetrically"}, {"frequency_cm-1": 1371, "symmetry": "Au (∥ b)", "relative_intensity": 0, "raman_active": false, "kinetic_energy": "N 100%", "motion": "stretches N–N symmetrically"}, {"frequency_cm-1": 1372, "symmetry": "Ag", "relative_intensity": null, "raman_active": true, "kinetic_energy": "N 100%", "motion": "stretches N–N symmetrically"}, {"frequency_cm-1": 1473, "symmetry": "Bu (⊥ b)", "relative_intensity": 28, "raman_active": false, "kinetic_energy": "H 41%, C 37%, N 21%"}, {"frequency_cm-1": 1481, "symmetry": "Au (∥ b)", "relative_intensity": 0, "raman_active": false, "kinetic_energy": "H 40%, C 34%, N 24%"}, {"frequency_cm-1": 1515, "symmetry": "Ag", "relative_intensity": null, "raman_active": true, "kinetic_energy": "N 51%, C 46%", "motion": "stretches C–N antisymmetrically"}, {"frequency_cm-1": 1515, "symmetry": "Bg", "relative_intensity": null, "raman_active": true, "kinetic_energy": "N 50%, C 46%", "motion": "stretches C–N antisymmetrically"}, {"frequency_cm-1": 1523, "symmetry": "Au (∥ b)", "relative_intensity": 2, "raman_active": false, "kinetic_energy": "C 68%, H 22%", "motion": "stretches C–C"}, {"frequency_cm-1": 1523, "symmetry": "Bu (⊥ b)", "relative_intensity": 1, "raman_active": false, "kinetic_energy": "C 68%, H 22%", "motion": "stretches C–C"}, {"frequency_cm-1": 1669, "symmetry": "Ag", "relative_intensity": null, "raman_active": true, "kinetic_energy": "C 80%"}, {"frequency_cm-1": 1676, "symmetry": "Bg", "relative_intensity": null, "raman_active": true, "kinetic_energy": "C 78%"}, {"frequency_cm-1": 2097, "symmetry": "Ag", "relative_intensity": null, "raman_active": true, "kinetic_energy": "N 100%", "motion": "stretches N–N antisymmetrically"}, {"frequency_cm-1": 2110, "symmetry": "Bu (⊥ b)", "relative_intensity": 24, "raman_active": false, "kinetic_energy": "N 100%", "motion": "stretches N–N antisymmetrically"}, {"frequency_cm-1": 2142, "symmetry": "Au (∥ b)", "relative_intensity": 100, "raman_active": false, "kinetic_energy": "N 100%", "motion": "stretches N–N antisymmetrically"}, {"frequency_cm-1": 2197, "symmetry": "Bg", "relative_intensity": null, "raman_active": true, "kinetic_energy": "N 100%", "motion": "stretches N–N antisymmetrically"}, {"frequency_cm-1": 3210, "symmetry": "Ag", "relative_intensity": null, "raman_active": true, "kinetic_energy": "H 91%", "motion": "stretches C–H"}, {"frequency_cm-1": 3211, "symmetry": "Bu (⊥ b)", "relative_intensity": 6, "raman_active": false, "kinetic_energy": "H 91%", "motion": "stretches C–H"}, {"frequency_cm-1": 3211, "symmetry": "Bg", "relative_intensity": null, "raman_active": true, "kinetic_energy": "H 91%", "motion": "stretches C–H"}, {"frequency_cm-1": 3211, "symmetry": "Au (∥ b)", "relative_intensity": 0, "raman_active": false, "kinetic_energy": "H 91%", "motion": "stretches C–H"}, {"frequency_cm-1": 3243, "symmetry": "Bu (⊥ b)", "relative_intensity": 2, "raman_active": false, "kinetic_energy": "H 91%", "motion": "stretches C–H"}, {"frequency_cm-1": 3243, "symmetry": "Au (∥ b)", "relative_intensity": 3, "raman_active": false, "kinetic_energy": "H 91%", "motion": "stretches C–H"}, {"frequency_cm-1": 3244, "symmetry": "Ag", "relative_intensity": null, "raman_active": true, "kinetic_energy": "H 91%", "motion": "stretches C–H"}, {"frequency_cm-1": 3246, "symmetry": "Bg", "relative_intensity": null, "raman_active": true, "kinetic_energy": "H 91%", "motion": "stretches C–H"}]}, "ground_state": {"method": "r²SCAN+rVV10", "program": "dft", "energy_above_hull_meV_per_atom": 520, "magnetic_order": "antiferromagnetic"}, "notes_on_the_results": {"notes": ["The Born charges, as means over directions and each element's atoms, are 2.82 for Mn, 0.00 for C, −1.63 for O, −0.08 for N and 0.26 for H. A line's dipole needn't follow from the mean Born charges, since their principal values run from 1.96 to 3.45 for Mn, from −0.61 to 0.47 for C, from −3.52 to −0.58 for O and from −3.16 to 4.22 for N."]}, "run_times": {"this_property": ["r²SCAN+rVV10 finite-difference Γ-point phonons with their ground state (76 atoms, 36 k-points, spin-polarised): 58 min on 16 vCPUs (AMD EPYC).", "r²SCAN+rVV10 single point with Berry-phase polarisation, 58 runs (76 atoms, 72 k-points, spin-polarised): 60 s to 6.0 min each on 16 vCPUs, summing to 2.2 h.", "HSE06 single point (76 atoms, 12 k-points, spin-polarised): 83 s on 16 vCPUs (AMD EPYC).", "HSE06 DFPT permittivity and Born charges with their ground state (76 atoms, 12 k-points, further k-points of its own for the field's response, spin-polarised): 31 min on 32 vCPUs (Intel Xeon).", "Together these used 68 vCPU-hours."]}}